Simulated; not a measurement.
{"formula": "Zn4B6O12S", "space_group": "I-43m", "property": "surface energy and band edges", "of": {"face": "(1 0 0)", "terminations": ["2 O, with B4S at 0.57 Å beneath it as cut", "4 O, with 2 Zn at 0.21 Å beneath it as cut"]}, "method": {"name": "r²SCAN on a slab", "program": "dft"}, "notes": ["The cut breaks 6.9 B–O (1.48 Å), 3.4 Zn–O (1.96 Å) and 3.4 Zn–S (2.26 Å) bonds per nm², for the two new faces together.", "The slab's two sides differ, so its energy and stress are their means, and any pair of numbers is in the order of the terminations.", "The slab is bare and stoichiometric. A learned potential (PET-OMat) chose its cut.", "The remaining notes are on the crystal's structure and ground state.", "The gap in r²SCAN is typically 20 to 30% too narrow, by our tests."], "caution": "Some of these results are doubtful; see the notes after them.", "structure": {"cell": {"a": 7.622}, "sites": [["Zn", "8c", 0.1711, 0.1711, 0.1711], ["B", "12d", 0.25, 0.5, 0], ["O", "24g", 0.1429, 0.1429, 0.425], ["S", "2a", 0, 0, 0]], "relaxed_in": "r²SCAN", "starting_structure": "a measured one from the Crystallography Open Database", "slab": {"atoms": 115, "thickness_A": 19.1, "surface_cell": {"a": 7.62, "b": 7.62, "gamma": 90.0}}}, "values": {"mean_surface_energy_J_per_m2": null, "ionisation_energy_eV": null, "electron_affinity_eV": null}, "ground_state": {"method": "r²SCAN", "program": "dft", "energy_above_hull_meV_per_atom": 0, "magnetic_order": "none"}, "notes_on_the_results": {"notes": ["As cut, the slab has an electric field inside, from a polar cut or from charge that passes between its sides, and it wasn't relaxed. Another termination of this face needn't have one. Such a field tilts a slab's levels, and makes its energy depend on its thickness. So its figures are unreliable, and none is given as a value."], "on_the_method": {"known_error": "None applies, since it gives no value."}}, "run_times": {"this_property": ["The learned potential PET-OMat, first guess at the structure, which DFT may not use (23 atoms): 10 s on 4 vCPUs (Intel Xeon).", "The learned potential PET-OMat, screening and relaxations of candidate slabs, 6 runs: from 12 s (at most 128 atoms) to 7.4 min (at most 128 atoms, 5 faces) on 16 vCPUs, summing to 18 min.", "r²SCAN single point, 19 runs: from 16 s (69 atoms, 16 k-points, cell with vacuum) to 6.4 min (207 atoms, 36 k-points, cell with vacuum) on 16 vCPUs, summing to 37 min.", "r²SCAN single point, 7 runs: from 26 s (23 atoms, 64 k-points) to 77 s (46 atoms, 40 k-points) on 4 vCPUs (Intel Xeon), summing to 4.8 min.", "r²SCAN relaxation in a fixed cell, 4 runs (9 k-points, cell with vacuum): from 16 s (46 atoms, 6 steps) to 45 s (69 atoms, 5 steps) on 16 vCPUs, summing to 1.8 min.", "r²SCAN single point with band energies, 2 runs (cell with vacuum): 37 s (69 atoms, 16 k-points, bands at 20 k-points) and 42 s (115 atoms, 9 k-points, bands at 16 k-points) on 16 vCPUs (AMD EPYC).", "r²SCAN single point with band energies, 2 runs (23 atoms, bands at 1 k-point): 9 s (3×3×3 k-mesh) and 12 s (32 k-points) on 4 vCPUs (Intel Xeon).", "HSE06 single point with band energies (23 atoms, 3×3×3 k-mesh, bands at 2 k-points): 12 s on 16 vCPUs (AMD EPYC).", "HSE06 single point, 2 runs (4 k-points, cell with vacuum): 23 s (46 atoms) and 26 s (69 atoms) on 16 vCPUs (AMD EPYC).", "Together these used 16 vCPU-hours.", "These runs were for 7 cuts of its faces together."]}}